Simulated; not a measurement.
{"formula": "Li2CaPaSe4", "space_group": "I-4m2", "property": "band gap", "method": {"name": "HSE06, without phonons or spin–orbit coupling", "program": "dft", "known_error": "We have no test on such magnets, and in our tests on four magnetic dioxides of actinides HSE06 missed the measured gap by 0.3 eV on average."}, "notes": ["Whether the gap is direct is judged in the zone of the magnetic cell, which is 4 times as large as the crystal's primitive cell and folds its bands.", "Spin–orbit coupling, which is left out, splits a partly filled f shell, and may change this gap markedly.", "The remaining notes are on the crystal's structure and ground state.", "Few compounds of Pa have been made, so a missing competing phase is likelier than usual.", "A partly filled 5f shell has several states in r²SCAN, and a calculation can end in one that is up to 0.1 eV per atom above the lowest, with another gap and another ranking of the magnetic orders.", "r²SCAN puts the filled 5f levels of protactinium too high and the empty ones too low, so the real gap may be much wider than r²SCAN's.", "r²SCAN can choose the wrong magnetic order, or give one to a crystal that really has none."], "caution": "The crystal's structure or ground state is in some doubt; see the notes after the results.", "structure": {"cell": {"a": 5.776, "c": 11.678}, "sites": [["Li", "2a", 0, 0, 0], ["Li", "2c", 0, 0.5, 0.25], ["Ca", "2b", 0, 0, 0.5], ["Pa", "2d", 0, 0.5, 0.75], ["Se", "4e", 0, 0, 0.2475], ["Se", "4f", 0, 0.5, 0.5092]], "relaxed_in": "r²SCAN", "starting_structure": "a calculated one from the Alexandria database"}, "values": {"band_gap_eV": 2.01, "gap_type": "direct", "least_direct_gap_eV": 2.01, "band_gap_with_spin_orbit_eV": null}, "ground_state": {"method": "r²SCAN", "program": "dft", "energy_above_hull_meV_per_atom": 21, "band_gap_eV": 0.79, "band_gap_with_spin_orbit_eV": 0.61, "magnetic_order": "antiferromagnetic"}, "notes_on_the_results": {"notes": ["HSE06 with spin–orbit coupling isn't set up here for magnets. The change that the coupling makes in r²SCAN would leave a gap of 1.83 eV, but what it does to this partly filled shell there needn't hold in HSE06.", "The remaining notes are on the crystal's structure and ground state.", "The ground state's moments on protactinium are the spins alone, without the orbital moments that spin–orbit coupling brings. The real moments on protactinium, and their order, may be quite different, or they may vanish.", "The ground state's band edges weren't searched for again with spin–orbit coupling, so its gap with that may be too wide."]}, "run_times": {"this_property": ["HSE06 single point with band energies, 2 runs (32 atoms, 12 k-points, bands at 6 k-points, spin-polarised): 28 to 72 min each on 32 vCPUs (Intel Xeon).", "PBEsol+U single point, with its SCF unconverged (32 atoms, 6 k-points, spin-polarised): 12 min on 4 vCPUs (Intel Xeon).", "PBEsol+U single point, 2 runs (32 atoms, 6 k-points, spin-polarised): 86 s to 15 min each on 4 vCPUs (Intel Xeon).", "PBEsol+U search for the lowest filling of the orbitals (32 atoms, 6 k-points, spin-polarised, light settings): 5.8 min on 16 vCPUs (Intel Xeon).", "Together these used 57 vCPU-hours."]}}